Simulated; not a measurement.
{"formula": "K3CdIn3Br8", "space_group": "R-3m", "property": "relaxed structure and formation energy", "method": {"name": "r²SCAN+rVV10", "program": "dft"}, "notes": ["A learned potential took the relaxation's first steps, and DFT finished it. No distortion of lower symmetry was looked for, except any that an order of spins or orbitals brings, so the crystal may be unstable against one.", "The hull is built from a list of measured and predicted phases of these elements, in the same method. Most of those were relaxed by a learned potential and then loosely by DFT, which in a few left the potential's cell as it was.", "A label such as Br1 counts that element's sites, in the structure's order.", "The formation energy is relative to bcc K, hcp Cd, fcc In and solid Br₂.", "Our list of phases has no other structure of this formula, so none was compared.", "The gap of a halide in r²SCAN+rVV10 is typically 25 to 35% too narrow, by our tests."], "structure": {"cell": {"a": 9.141, "c": 22.819}, "sites": [["K", "9d", 0.5, 0, 0.5], ["Cd", "3b", 0, 0, 0.5], ["In", "9e", 0.5, 0, 0], ["Br", "6c", 0, 0, 0.2478], ["Br", "18h", 0.1448, 0.8552, 0.5713]], "relaxed_in": "r²SCAN+rVV10", "before_relaxation": {"source": "a calculated one from the Alexandria database", "space_group": "R-3m", "cell": {"a": 9.376, "c": 23.066}, "sites": [["K", "9d", 0.5, 0, 0.5], ["Cd", "3b", 0, 0, 0.5], ["In", "9e", 0.5, 0, 0], ["Br", "6c", 0, 0, 0.2484], ["Br", "18h", 0.1435, 0.8565, 0.5715]]}}, "values": {"formation_energy_eV_per_atom": -1.248, "energy_above_hull_meV_per_atom": 59, "cohesive_energy_eV_per_atom": 2.84, "band_gap_eV": 2.93, "gap_is_direct": false, "least_direct_gap_eV": 3.07, "density_g_per_cm3": 3.66, "volume_Å3_per_atom": 36.7, "magnetic_order": "none", "dimensions_of_bonding": 3, "is_polar": false, "nearest_neighbours_Å": {"Cd–Br": 2.81, "K–Br": 3.22, "In–Br": 3.28}, "neighbours": {"K": "6 Br (2 at 3.22 and 4 at 3.26 Å) [KBr₆ octahedron, angles 75 to 105°]", "Cd": "6 Br at 2.81 Å [CdBr₆ octahedron]", "In": "6 Br (2 at 3.28 and 4 at 3.30 Å) [InBr₆ octahedron, angles 74 to 106°]", "Br1": "3 K at 3.22 Å and 3 In at 3.28 Å", "Br2": "1 Cd at 2.81 Å, 2 K at 3.26 Å and 2 In at 3.30 Å"}, "lowest_mixture_of_other_formulas": [{"formula": "K4CdBr6", "space_group": "R-3c", "share_of_atoms": 0.489, "formation_energy_eV_per_atom": -1.738, "structure_is_by_analogy": true}, {"formula": "InBr", "space_group": "Cmcm", "share_of_atoms": 0.4, "formation_energy_eV_per_atom": -0.741, "structure_is_from": "the Materials Project"}, {"formula": "KCdBr3", "space_group": "Pnma", "share_of_atoms": 0.111, "formation_energy_eV_per_atom": -1.446, "structure_is_by_analogy": true}], "energy_above_that_mixture_meV_per_atom": 59}, "notes_on_the_results": {"notes": ["Through its 6 Br, Cd shares edges with 6 In. Through its 6 Br, In shares edges with 2 Cd and 4 In. That count leaves out K.", "No moments survive from a start with parallel spins.", "The band gap is indirect, from the zone-boundary point k = (0, 0, 1.5) to Γ. The least direct gap lies at the zone-boundary point k = (0, 0, 1.5). Here k is in the reciprocal axes of the conventional cell."], "on_the_method": {"known_error": "On compounds with a large volume per atom in our tests, it missed measured formation enthalpies by 0.06 eV per atom and volumes by 1.7% on average. Its competing phases and elements may have used any of our builds. Put on one zero, their energies agreed within 0.13 meV per atom in nine of ten, but about one magnetic run in fifty ended in another state."}}, "run_times": {"relaxation_and_ground_state": ["The learned potential PET-MAD, first guess at the structure, which DFT may not use (15 atoms): 9 s on 4 vCPUs (AMD EPYC).", "r²SCAN+rVV10 single point (15 atoms, 16 k-points, spin-polarised): 27 s on 4 vCPUs (Intel Xeon).", "r²SCAN+rVV10 relaxation (15 atoms, 16 k-points, 5 steps): 24 s on 4 vCPUs (Intel Xeon).", "r²SCAN+rVV10 relaxation (15 atoms, 4×4×4 k-mesh, 2 steps): 21 s on 16 vCPUs (Intel Xeon).", "r²SCAN+rVV10 single point with band energies (15 atoms, 16 k-points, bands at 28 k-points): 10 s on 16 vCPUs (Intel Xeon).", "r²SCAN+rVV10 single point with band energies (15 atoms, 16 k-points, bands at 6 k-points): 13 s on 4 vCPUs (Intel Xeon).", "Together these used 13 vCPU-minutes."]}}